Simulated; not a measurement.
{"formula": "BaRhAs2", "space_group": "Cmcm", "property": "orbital make-up of the electronic states", "method": {"name": "r²SCAN, with Löwdin's projections of the states", "program": "our DFT code", "known_error": "In our tests on 61 crystals, our DFT code and VASP agreed within 0.05 eV on a centre and 1 point on a share nine times in ten, but another choice of orbitals often changes a share by 10 to 60% of itself, and typically moves a centre by 0.1 eV, or by 0.3 for an early metal's d and 0.7 for a metal's p."}, "notes": ["Our DFT code projects the states on free atoms' orbitals, made orthogonal by Löwdin's method, and our own script averages over energy, so counts and shares are approximate.", "A shell's centre is the mean energy of the middle 80% of its filled states, over all its element's atoms, and its marks are the means around their 10% and 90% points. Its count includes its share of the bonds, so a formally empty shell has one too.", "Energies are from the Fermi level, and states are counted down to −12 eV, or −17 for Ba 5p, As 4s and As 4p. A shell may have gaps between its marks, so its centre is a mean and needn't be a level. Weight in a distant band can pull a mark far out, and the centre too.", "Densities of states are of both spins, and are converged to about 5%, except beside narrow peaks and in dips. Those at the Fermi level are averaged over about 0.1 eV, so beside a steep edge they take in its tail.", "The rest of the states lies in shells that aren't named, such as most elements' outer s, or in no orbital, as between the atoms. Most metals' empty p shells aren't projected on, so their neighbours' counts and shares take in part of that weight.", "The empty d shell of Ba is projected on for the shares, and not for the counts.", "The d shell of Ba is wide enough to take in part of the neighbours' states, so its weight at the Fermi level can be too high.", "These states are calculated without spin–orbit coupling, which would split Ba 5p."], "structure": {"cell": {"a": 4.656, "b": 17.219, "c": 4.564}, "sites": [["Ba", "4c", 0, 0.1034, 0.25], ["Rh", "4c", 0, 0.3093, 0.25], ["As", "4c", 0, 0.453, 0.25], ["As", "4c", 0, 0.7498, 0.25]], "relaxed_in": "r²SCAN", "starting_structure": "a calculated one from the Alexandria database"}, "values": {"filled_shells": {"Ba 5p": {"electrons_per_atom": 6.0, "centre_eV": -13.22, "lower_mark_eV": -13.7, "upper_mark_eV": -11.7}, "Rh 4d": {"electrons_per_atom": 8.4, "centre_eV": -2.65, "lower_mark_eV": -4.7, "upper_mark_eV": -0.9}, "As 4s": {"electrons_per_atom": 1.7, "centre_eV": -10.94, "lower_mark_eV": -12.9, "upper_mark_eV": -6.6}, "As 4p": {"electrons_per_atom": 3.8, "centre_eV": -3.11, "lower_mark_eV": -6.1, "upper_mark_eV": -0.7}}, "states_at_the_fermi_level_per_eV_per_atom": 0.45, "mean_states_per_eV_per_atom_in_ranges_from_the_fermi_level": {"−1.5 to 0 eV": 0.67, "−0.3 to 0 eV": 0.42, "0 to 0.3 eV": 0.47, "0 to 1.5 eV": 0.39}, "shares_at_the_fermi_level_percent": {"As 4p": 40, "Rh 4d": 37, "Ba 5d": 12, "As 4s": 6, "the rest": 5}, "states_at_the_fermi_level_per_eV_per_atom_of_its_element": {"Ba 5d": 0.22, "Rh 4d": 0.67, "As 4s": 0.051, "As 4p": 0.36}}, "ground_state": {"method": "r²SCAN", "program": "our DFT code", "energy_above_hull_meV_per_atom": 50, "magnetic_order": "none"}, "notes_on_the_results": {"notes": ["Within 1.5 eV of the Fermi level the density of states, per eV and atom and averaged over about 0.1 eV, is highest (0.93) at −1.45 eV. Within 1.5 eV of the Fermi level it is lowest (0.29) at +0.85 eV."]}, "run_times": {"this_property": ["Our DFT code, r²SCAN single point with density of states, 2 runs (8 atoms, 8×8×8 k-mesh, 15×15×15 k-mesh for the density of states): 38 to 43 s each on 16 vCPUs (AMD EPYC).", "Of these, the runs added for the analysis of the shells (methods run: r²SCAN) used 11 vCPU-minutes.", "Of these, the runs added for the analysis of the Fermi level (methods run: r²SCAN) used 10 vCPU-minutes.", "A calculation may also rest on runs that weren't added for it."]}}